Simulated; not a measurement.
{"reaction": "SbCl2(NMe2) → SbCl2 + NMe2", "what": "Loss of NMe2 from dichloro(dimethylamido)antimony as a radical, in the gas", "ligands": {"NMe2": "dimethylamido"}, "about": "Each species is calculated as one uncharged molecule in vacuum, in its lowest form found, whatever its form in a real solid, liquid or vapour. Molecules are chosen to fill series, and some have never been made.", "series": ["Loss of NMe2 from MCl2(NMe2) as a radical, in the gas", "Loss of X from SbCl2X as a radical, in the gas", "Loss of NMe2 from Sb(NMe2)Z2 as a radical, in the gas"], "method": {"program": "The DFT code, in Gaussian basis sets, with all electrons and scalar relativity (X2C).", "structures": "Shapes, conformers and spins were searched with the learned potential OrbMol-v2. The lowest few of each spin were then relaxed in PBE0-D3(BJ), which also gave the harmonic vibrations. That used x2c-TZVPPall on C and H, and the energies' basis on other atoms.", "energies": "Single points on those structures, each with a search for lower electronic states, in x2c-TZVPPall (quadruple zeta from K on) with added diffuse functions, and with no counterpoise correction. Open shells are unrestricted, and so is a singlet where that lowers it. Each species has the spin that is lowest in ωB97M-V, which is the main method. ωB97M(2) is a double hybrid.", "CCSD(T)": "On restricted Hartree–Fock orbitals, in x2c-TZVPPall, plus MP2's change on going to x2c-QZVPPall with added diffuse functions. Hf to Hg instead have cc-pwCVTZ-PP and cc-pwCVQZ-PP, with core potentials. The valence is correlated, with any shells just under it, and the rest is frozen. It isn't extrapolated to a complete basis.", "thermal_terms": "An ideal gas at 1 bar, of rigid rotors with PBE0-D3(BJ)'s unscaled harmonic vibrations. The entropy of modes under about 100 cm⁻¹ is damped by Grimme's formula. Only one conformer counts, so entropies and free energies of floppy molecules are rough. All the methods share these terms, and the spin–orbit shift.", "charges_and_bond_orders": "Intrinsic charges and spin populations come from the DFT code's own form of intrinsic atomic orbitals, and bond orders are Wiberg–Mayer indices in similar orbitals.", "spin_orbit_coupling": "Its shift is that of self-consistent two-component PBE0, in a triple-zeta basis with spin–orbit core potentials on heavy atoms. A light degenerate radical has its first-order lowering instead, and a free F, Cl or Br atom has its hydride's shift plus that lowering (an atom's from the DFT code's built-in PBE atom)."}, "check_against_measurements": "This reaction counts as unchecked, as the check had too few cases like it. On 36 measured main-group bond enthalpies (nearly all to H, halogens or alkyls, and none of them to Ga or In), ωB97M-V is off by a mean of 10 kJ/mol (3.1%), and passes the marks that were set beforehand.", "check_of_the_search": "Of 139 random reactions that were searched again, with 2.5 times the effort and other random starts, 0 of 263 species and 2 of 32 saddles came out over 4 kJ/mol lower. The largest fall in a barrier was 41 kJ/mol (13%). The reaction enthalpies moved by a mean of 0.1 kJ/mol (0.04%). That leaves out 1 whose repeat hadn't ended.", "products_less_reactants": {"enthalpy_at_298_K_kJ_per_mol": {"ωB97M-V": 231.5, "PBE0-D3(BJ)": 224.5, "r²SCAN-D4": 213.6, "ωB97M(2)": 245.1, "CCSD(T)": 240.7}, "agreement": "The 5 values agree on its sign. They span 32 kJ/mol, or 14% of ωB97M-V's.", "its_parts_kJ_per_mol": {"ωB97M-V electronic energy": 244.7, "spin–orbit shift": -1.6, "PBE0-D3(BJ) zero-point energy": -13.1, "heating to 298 K": 1.6}, "PBE0-D3(BJ)_entropy_at_298_K_J_per_mol_K": 179, "ωB97M-V_Gibbs_energy_at_1_bar_kJ_per_mol": {"298 K": 178, "500 K": 141, "700 K": 105}, "D3(BJ)_dispersion's_part_of_PBE0's_value_kJ_per_mol": 15.5}, "the_broken_bond_in_PBE0-D3(BJ)": {"ligand": "NMe2", "distances_Å": {"Sb–N": 1.989}, "bond_order": 0.93, "relaxed_force_constant_N_per_m": 278, "ligand's_intrinsic_charge_e": -0.29, "ligand's_Bader_charge_e": -0.46, "electronic_energy_to_part_the_unrelaxed_fragments_kJ_per_mol": 241, "their_relaxation_afterwards_kJ_per_mol": {"the rest": -2, "the ligand": -3}}, "ceilings_on_the_rate": {"method": "A rough ceiling, as no path was searched: the equilibrium constant, times the rate at which the two products would rejoin if every collision of hard spheres 5 Å across did so, and at most kT/h. A barrier to rejoining, a change of spin or the need to line up makes the real rate lower, perhaps by powers of ten. It's the forward rate alone, in the high-pressure limit, so a small molecule at a reactor's pressure can be far slower, and a surface far faster. The rates aren't checked against measurements, and an error of 10 kJ/mol changes one 8-fold at 300 °C. The methods share their entropies, whose error can be tenfold too, and isn't in the spread.", "200 °C": {"log10_of_the_rate_per_s": {"ωB97M-V": -6.3, "PBE0-D3(BJ)": -5.5, "r²SCAN-D4": -4.3, "ωB97M(2)": -7.8, "CCSD(T)": -7.3}, "spread_across_methods_in_powers_of_ten": 3.5, "in_ωB97M-V": {"set_by": "the products' parting", "ΔH_kJ_per_mol": 230, "log10_of_the_prefactor_of_exp(−ΔH/RT)_per_s": 19.0}}, "300 °C": {"log10_of_the_rate_per_s": {"ωB97M-V": -1.9, "PBE0-D3(BJ)": -1.3, "r²SCAN-D4": -0.3, "ωB97M(2)": -3.1, "CCSD(T)": -2.7}, "spread_across_methods_in_powers_of_ten": 2.9, "in_ωB97M-V": {"set_by": "the products' parting", "ΔH_kJ_per_mol": 229, "log10_of_the_prefactor_of_exp(−ΔH/RT)_per_s": 18.9}}, "400 °C": {"log10_of_the_rate_per_s": {"ωB97M-V": 1.2, "PBE0-D3(BJ)": 1.7, "r²SCAN-D4": 2.6, "ωB97M(2)": 0.1, "CCSD(T)": 0.5}, "spread_across_methods_in_powers_of_ten": 2.4, "in_ωB97M-V": {"set_by": "the products' parting", "ΔH_kJ_per_mol": 227, "log10_of_the_prefactor_of_exp(−ΔH/RT)_per_s": 18.8}}}, "species": [{"species": "SbCl2(NMe2)", "name": "dichloro(dimethylamido)antimony", "formula": "C2H6Cl2NSb", "spin": "singlet", "starts_relaxed": {"by the learned potential": 24, "by DFT, until clearly higher": 1}, "in_PBE0-D3(BJ)": {"bonds_to_the_centre": [{"ligand": "Cl", "count": 1, "distances_Å": {"Sb–Cl": 2.375}, "bond_order": 0.77, "relaxed_force_constant_N_per_m": 179, "ligand's_intrinsic_charge_e": -0.42}, {"ligand": "Cl", "count": 1, "distances_Å": {"Sb–Cl": 2.347}, "bond_order": 0.83, "relaxed_force_constant_N_per_m": 202, "ligand's_intrinsic_charge_e": -0.38}, {"ligand": "NMe2", "count": 1, "distances_Å": {"Sb–N": 1.989}, "bond_order": 0.93, "relaxed_force_constant_N_per_m": 278, "ligand's_intrinsic_charge_e": -0.29}], "angles_degrees": {"Cl–Sb–Cl": [95], "Cl–Sb–N": [96, 100]}, "centre's_charge_e": {"intrinsic": 1.09, "Bader": 1.61}, "dipole_moment_D": 3.3, "highest_filled_level_eV": -6.98, "orbital_gap_eV": 5.47, "zero_point_energy_kJ_per_mol": 221.0, "entropy_at_298_K_J_per_mol_K": 410, "strongest_harmonic_infrared_bands_[cm⁻¹,km/mol]": [[334, 74], [981, 104], [1229, 48], [2990, 69], [3001, 65]], "atoms_Å": "Sb 0.000 0.000 0.000; Cl -0.295 2.194 0.860; Cl 2.256 -0.157 0.627; C -0.296 -0.854 2.885; N -0.712 -1.068 1.519; C -2.075 -1.534 1.393; H -0.911 -0.098 3.390; H -0.380 -1.792 3.445; H 0.744 -0.533 2.922; H -2.352 -1.652 0.342; H -2.799 -0.853 1.860; H -2.181 -2.515 1.869"}}, {"species": "SbCl2", "name": "antimony dichloride", "formula": "Cl2Sb", "spin": "doublet", "⟨S²⟩_in_ωB97M-V": 0.754, "starts_relaxed": {"by the learned potential": 8, "by DFT, until clearly higher": 3}, "in_PBE0-D3(BJ)": {"bonds_to_the_centre": [{"ligand": "Cl", "count": 2, "distances_Å": {"Sb–Cl": 2.336}, "bond_order": 0.94, "relaxed_force_constant_N_per_m": 220, "ligand's_intrinsic_charge_e": -0.35}], "angles_degrees": {"Cl–Sb–Cl": [98]}, "centre's_charge_e": {"intrinsic": 0.7, "Bader": 1.08}, "centre's_intrinsic_spin_population": 0.9, "dipole_moment_D": 2.43, "highest_filled_level_eV": -6.36, "orbital_gap_eV": 3.0, "zero_point_energy_kJ_per_mol": 5.2, "entropy_at_298_K_J_per_mol_K": 310, "strongest_harmonic_infrared_bands_[cm⁻¹,km/mol]": [[126, 2], [361, 79], [379, 32]], "atoms_Å": "Sb 0.000 0.000 0.000; Cl 1.176 -1.853 0.801; Cl -2.117 -0.566 0.812"}}, {"species": "NMe2", "name": "dimethylaminyl radical", "formula": "C2H6N", "smiles": "C[N]C", "spin": "doublet", "⟨S²⟩_in_ωB97M-V": 0.754}], "run_times": ["search over shapes, conformers and spins, with the learned potential OrbMol-v2, 3 runs (3 to 12 atoms): 11 to 44 s each on 4 vCPUs (AMD EPYC).", "PBE0-D3(BJ) relaxations and vibrations, in the DFT code (12 atoms): 127 s on 8 vCPUs (AMD EPYC).", "single points in four functionals, with PBE0's charges and bond orders, in the DFT code (12 atoms): 73 s on 8 vCPUs (AMD EPYC).", "PBE0-D3(BJ) relaxations and vibrations, in the DFT code, 2 runs (3 to 9 atoms): 16 to 115 s each on 4 vCPUs (AMD EPYC).", "single points in four functionals, with PBE0's charges and bond orders, in the DFT code, 2 runs (3 to 9 atoms): 29 to 31 s each on 4 vCPUs (AMD EPYC).", "PBE0 single points without and with spin–orbit coupling, in the DFT code, 3 runs (3 to 12 atoms): 18 to 24 s each on 4 vCPUs (AMD EPYC).", "CCSD(T) in a triple-zeta basis, and MP2 in a quadruple-zeta one, in the DFT code (12 atoms): 94 s on 16 vCPUs (AMD EPYC).", "CCSD(T) in a triple-zeta basis, and MP2 in a quadruple-zeta one, in the DFT code, 2 runs (3 to 9 atoms): 17 to 28 s each on 8 vCPUs (AMD EPYC).", "PBE0-D3(BJ) single points of the two unrelaxed fragments, in the DFT code (3 atoms): 10 s on 4 vCPUs (AMD EPYC)."]}